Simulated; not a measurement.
{"formula": "Sr2Ag3Ga", "space_group": "Fmmm", "property": "optical response and colour of a metal", "method": {"name": "r²SCAN", "program": "dft", "known_error": "In our tests on 21 metals, its reflectance near 633 nm missed the measured one by 4 percentage points in the median, but by 19 to 28 in copper, TiN and AuAl₂, and in an earlier test by 38 in VN."}, "notes": ["The spectrum is that of independent particles, without local fields or spin–orbit coupling. The free electrons' damping isn't calculated, but taken as 0.1 eV. The transitions between bands are smeared by 0.1 eV, and their lifetimes, which would smooth peaks and dips, are left out.", "A reflectance is a flat surface's at normal incidence, and the colour is that of its mirror reflection in daylight. They and ε are means over polarisations. The film is free-standing and has that mean ε, and the sunlight is AM1.5G. The sphere is far smaller than the wavelength, and a value for a range is a mean over photon energy.", "r²SCAN puts the filled d bands of Ag too high, so any transitions from them begin too low, in a true metal by some tenths of an eV.", "The lowest plasmon is taken as the first energy at which ε₁ rises through zero with an ε₂ under 2, or under 5 if that zero is sharp. The strongest peak of energy loss can lie far higher. Over 8 eV ε₁ often grazes zero, so the plasmon can be many eV wide, and another zero could have counted. Its energy hasn't been tested against measurement."], "values": {"unscreened_plasma_energy_of_free_electrons_eV": 3.85, "least_unscreened_plasma_energy_over_polarisations_eV": 3.23, "polarisation_of_plasmon_and_onset": "along c", "lowest_plasmon_eV": 8.37, "interband_onset_eV": null, "reflectance_percent": {"450 nm": 68, "550 nm": 66, "633 nm": 66, "650 nm": 67}, "permittivity_at_633_nm": {"ε1": -12, "ε2": 9.3}, "interband_ε2": {"0.5 eV": 65, "0.75 eV": 31, "1 eV": 25, "1.25 eV": 21, "1.5 eV": 21, "2 eV": 8.4, "3 eV": 3.9, "5 eV": 3.8}, "plasmonic_quality_−ε1/ε2_at_633_nm": 1.3, "colour_CIELAB": {"L*": 85, "a*": -1, "b*": -1, "C*": 1}, "sunlight_absorbed_by_an_opaque_piece_percent": 32, "daylight_through_a_10_nm_film_percent": 44, "width_of_hyperbolic_range_eV": 0.0, "absorption_of_a_small_sphere_in_water_um2_per_um3": {"400 to 700 nm": 34, "700 to 1350 nm": 6.9}, "mean_interband_ε2_from_800_to_2500_nm": 28}, "structure": {"cell": {"a": 8.44, "b": 9.299, "c": 16.215}, "sites": [["Sr", "8f", 0.25, 0.25, 0.25], ["Sr", "8g", 0.2458, 0, 0], ["Ag", "8i", 0, 0, 0.1712], ["Ag", "16m", 0, 0.242, 0.4146], ["Ga", "8i", 0, 0, 0.3329]], "relaxed_in": "r²SCAN", "starting_structure": "a calculated one from the Alexandria database"}, "ground_state": {"method": "r²SCAN", "program": "dft", "energy_above_hull_meV_per_atom": 60, "magnetic_order": "none"}, "notes_on_the_results": {"notes": ["The free electrons' plasma energy is 3.85 eV (3.2 along a, 4.0 along b and 4.2 along c). The plasmon is given for light polarised along c, where the crystal conducts best. That polarisation's ε₁ first rises through zero at 3.91 eV, but with an ε₂ of 2.2 that is too damped to count as a plasmon. With such a loss a zero counts only if its width is under a fifth of its energy, and this one's width is 1.03 eV. The lowest zero that is sharp, or has little loss, is the plasmon at 8.37 eV.", "Up to 8 eV, the mean ε₂ of the transitions between bands has a local peak of 3.9 at 4.9 eV. For light polarised along c, the ε₂ of the transitions between bands is already over 1 at 0.3 eV, the lowest energy that is looked at, so no onset is given. A clear window, in which it stays under 1 just above the plasmon, is looked for only where the plasmon lies under 5 eV.", "At 633 nm, by axis, ε is −0.68 + 6.9i along a, −19 + 11i along b and −17 + 10i along c. Depending on the polarisation, it reflects 38% along a, 80% along b and 80% along c, a contrast of 42 points.", "Between 0.5 and 5 eV, a small sphere of it in water absorbs with its most prominent peak at 3.37 eV, where its cross-section for each volume is 136 μm² per μm³ and ε is −3.0 + 1.8i for the polarisation that absorbs most. The sphere's plasmon needs ε₁ near −3.5 and a small ε₂.", "From 5.58 eV to 6.75 eV, ε₁ is negative for one polarisation and positive for another, and that is the widest of several such stretches. But to count as hyperbolic it has to be larger in size than ε₂ in both, and no such range is 0.05 eV wide. Within that stretch it comes nearest at 5.89 eV, where ε is 0.95 + 2.9i along a, −1.1 + 3.4i along b and −0.90 + 3.2i along c.", "The remaining notes are on the crystal's structure and ground state.", "Another structure of this formula, one from Alexandria in space group Pmm2, lies 10 meV per atom below the crystal."]}, "run_times": {"this_property": ["r²SCAN single point with independent-particle optics (12 atoms, 192 k-points, 48-point k-mesh for the optics, 199 bands, k·p interpolation between the k-points): 3.1 min on 4 vCPUs (Intel Xeon)."]}}